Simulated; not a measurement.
{"formula": "Ca3Rh2Sn7", "space_group": "Cmmm", "property": "relaxed structure and formation energy", "method": {"name": "r²SCAN", "program": "dft", "known_error": "On alloys and other crystals with few anions or none in our tests, it missed measured formation enthalpies by 0.05 eV per atom and volumes by 1.5% on average. Its competing phases and elements may have used any of our builds. Put on one zero, their energies agreed within 0.13 meV per atom in nine of ten, but about one magnetic run in fifty ended in another state."}, "notes": ["The values with spin–orbit coupling rest on a further run, with no atom moved. All the others leave it out.", "The hull is built from a list of measured and predicted phases of these elements, in the same method. Most of those were relaxed by a learned potential and then loosely by DFT, which in a few left the potential's cell as it was.", "In our tests the cohesive energies of 22 transition metals missed by 0.4 eV per atom on average, and a compound carries its elements' errors in proportion.", "The states at the Fermi level are averaged over about 0.1 eV.", "A label such as Ca1 counts that element's sites, in the structure's order.", "The formation energy is relative to fcc Ca, fcc Rh and grey Sn.", "Our list of phases has no other structure of this formula, so none was compared.", "r²SCAN puts grey tin, the reference for Sn, about 0.1 eV per atom too far below white tin, the metal (against the real difference in Mehl et al., arXiv:2010.07168). So a metal's formation energy can be about 0.1 eV too high for each Sn atom, as our fit to measured intermetallics also finds, with a wide scatter. That changes its energy above the hull only where elemental Sn is a competing phase."], "values": {"formation_energy_eV_per_atom": -0.545, "energy_above_hull_meV_per_atom": 64, "cohesive_energy_eV_per_atom": 3.87, "band_gap_eV": 0.0, "states_at_fermi_level_per_eV_per_atom": 0.47, "unenhanced_sommerfeld_coefficient_mJ_per_K2_per_mol_of_atoms": 1.12, "density_g_per_cm3": 6.37, "volume_Å3_per_atom": 25.12, "magnetic_order": "none", "formation_energy_with_spin_orbit_eV_per_atom": -0.544, "band_gap_with_spin_orbit_eV": 0.0, "states_at_fermi_level_with_spin_orbit_per_eV_per_atom": 0.47, "dimensions_of_bonding": 3, "is_polar": false, "nearest_neighbours_Å": {"Rh–Sn": 2.56, "Ca–Sn": 3.28}, "neighbours": {"Ca1": "12 Sn (4 at 3.28, 4 at 3.32 and 4 at 3.34 Å) and 2 Rh at 3.58 Å", "Ca2": "10 Sn at 3.46 to 3.63 Å and 4 Rh at 3.60 Å", "Rh": "5 Sn (1 at 2.56, 2 at 2.60 and 2 at 2.62 Å) and 5 Ca (1 at 3.58 and 4 at 3.60 Å)", "Sn1": "4 Ca at 3.28 Å and 8 Sn (4 at 3.32 and 4 at 3.34 Å) [cuboctahedron]", "Sn2": "1 Rh at 2.56 Å, 2 Sn at 2.87 Å and 6 Ca (4 at 3.46 and 2 at 3.63 Å)", "Sn3 and Sn4": "2 Rh at 2.60 to 2.62 Å (125 to 126° apart), 6 Sn at 3.28 to 3.34 Å and 4 Ca at 3.32 to 3.55 Å [distorted cuboctahedron]"}, "lowest_mixture_of_other_formulas": [{"formula": "CaSn2", "space_group": "R-3m", "share_of_atoms": 0.438, "formation_energy_eV_per_atom": -0.548, "structure_is_by_analogy": true}, {"formula": "CaRhSn2", "space_group": "Cmcm", "share_of_atoms": 0.333, "formation_energy_eV_per_atom": -0.697, "structure_is_from": "the Materials Project"}, {"formula": "CaRh4Sn6", "space_group": "I-42m", "share_of_atoms": 0.229, "formation_energy_eV_per_atom": -0.597, "structure_is_from": "OQMD"}], "energy_above_that_mixture_meV_per_atom": 64}, "structure": {"cell": {"a": 4.618, "b": 27.954, "c": 4.67}, "sites": [["Ca", "2a", 0, 0, 0], ["Ca", "4j", 0, 0.3191, 0.5], ["Rh", "4i", 0, 0.128, 0], ["Sn", "2c", 0.5, 0, 0.5], ["Sn", "4i", 0, 0.2195, 0], ["Sn", "4i", 0, 0.4148, 0], ["Sn", "4j", 0, 0.0854, 0.5]], "relaxed_in": "r²SCAN", "before_relaxation": {"source": "a calculated one from the Alexandria database", "space_group": "P2/m", "cell": {"a": 4.662, "b": 4.669, "c": 14.29, "beta": 99.19}, "sites": [["Ca", "1a", 0, 0, 0], ["Ca", "2n", 0.32, 0.5, 0.6398], ["Rh", "2m", 0.1264, 0, 0.2572], ["Sn", "1e", 0.5, 0.5, 0], ["Sn", "2m", 0.2202, 0, 0.4396], ["Sn", "2m", 0.4163, 0, 0.8302], ["Sn", "2n", 0.0835, 0.5, 0.1698]]}}, "notes_on_the_results": {"notes": ["DFT reaches this structure both by itself and after a learned potential has taken the relaxation's first steps. No distortion of lower symmetry was looked for, except any that an order of spins or orbitals brings, so the crystal may be unstable against one.", "The crystal's relaxation began in space group P2/m with 12 atoms in the primitive cell, and ended within 0.03 Å of the higher symmetry of space group Cmmm.", "No lower state came from starting with parallel or opposed spins."]}, "run_times": {"relaxation_and_ground_state": ["The learned potential PET-MAD, first guess at the structure, which DFT may not use (12 atoms): 26 s on 4 vCPUs (Intel Xeon).", "r²SCAN single point, 5 runs (12 atoms): from 14 s (112 k-points, light settings) to 20 s (120 k-points, light settings) on 4 vCPUs (AMD EPYC), summing to 87 s.", "r²SCAN single point, 7 runs (spin-polarised, light settings): from 9 s (12 atoms, 120 k-points) to 39 s (24 atoms, 56 k-points) on 16 vCPUs, summing to 2.0 min.", "r²SCAN relaxation, 3 runs (12 atoms): from 8 s (48 k-points, 4 steps) to 21 s (324 k-points, 4 steps) on 16 vCPUs (AMD EPYC), summing to 44 s.", "r²SCAN single point with band energies (12 atoms, 168 k-points, bands at 222 k-points): 17 s on 16 vCPUs (AMD EPYC).", "r²SCAN single point with density of states (12 atoms, 60 k-points, 480-point k-mesh for the density of states): 19 s on 16 vCPUs (AMD EPYC).", "r²SCAN+SOC single point with density of states (12 atoms, 60 k-points, 480-point k-mesh for the density of states): 44 s on 16 vCPUs (AMD EPYC).", "Together these used 73 vCPU-minutes."]}}